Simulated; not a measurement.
{"formula": "Ba8PdO2", "space_group": "C2/m", "property": "orbital make-up of the electronic states", "method": {"name": "r²SCAN+rVV10, with Löwdin's projections of the states", "program": "our DFT code", "known_error": "In our tests on 61 crystals, our DFT code and VASP agreed within 0.05 eV on a centre and 1 point on a share nine times in ten, but another choice of orbitals often changes a share by 10 to 60% of itself, and typically moves a centre by 0.1 eV, or by 0.3 for an early metal's d and 0.7 for a metal's p."}, "notes": ["Our DFT code projects the states on free atoms' orbitals, made orthogonal by Löwdin's method, and our own script averages over energy, so counts and shares are approximate.", "A shell's centre is the mean energy of the middle 80% of its filled states, over all its element's atoms, and its marks are the means around their 10% and 90% points. Its count includes its share of the bonds, so a formally empty shell has one too.", "What a shell has below the lowest energy that is counted, as in the 2s bands of N, O and F, is left out, so its count can be short.", "Energies are from the Fermi level, and states are counted down to −12 eV, or −17 for Ba 5p. A shell may have gaps between its marks, so its centre is a mean and needn't be a level. Weight in a distant band can pull a mark far out, and the centre too.", "Densities of states are of both spins, and are converged to about 5%, except beside narrow peaks and in dips. Those at the Fermi level are averaged over about 0.1 eV, so beside a steep edge they take in its tail.", "The rest of the states lies in shells that aren't named, such as most elements' outer s, or in no orbital, as between the atoms. Most metals' empty p shells aren't projected on, so their neighbours' counts and shares take in part of that weight.", "The empty d shell of Ba is projected on for the shares, and not for the counts.", "The d shell of Ba is wide enough to take in part of the neighbours' states, so its weight at the Fermi level can be too high.", "These states are calculated without spin–orbit coupling, which would split Ba 5p.", "The remaining notes are on the crystal's structure and ground state.", "r²SCAN+rVV10 can give a metal moments that are too large, or that the real one lacks, and can choose the wrong order."], "caution": "The crystal's structure or ground state is in some doubt; see the notes after the results.", "structure": {"cell": {"a": 14.477, "b": 10.159, "c": 7.391, "beta": 92.34}, "sites": [["Ba", "4i", 0.1668, 0, 0.3078], ["Ba", "4i", 0.3575, 0, 0.7336], ["Ba", "8j", 0.1102, 0.1979, 0.7675], ["Pd", "2a", 0, 0, 0], ["O", "4i", 0.1936, 0, 0.6512]], "relaxed_in": "r²SCAN+rVV10", "starting_structure": "a calculated one from the Alexandria database"}, "values": {"filled_shells": {"Ba 5p": {"electrons_per_atom": 5.9, "centre_eV": -14.33, "lower_mark_eV": -14.6, "upper_mark_eV": -13.9}, "Pd 4d": {"electrons_per_atom": 9.7, "centre_eV": -2.95, "lower_mark_eV": -3.0, "upper_mark_eV": -2.8}, "O 2p": {"electrons_per_atom": 5.3, "centre_eV": -3.93, "lower_mark_eV": -4.0, "upper_mark_eV": -3.8}}, "states_at_the_fermi_level_per_eV_per_atom": 0.61, "mean_states_per_eV_per_atom_in_ranges_from_the_fermi_level": {"−1.5 to 0 eV": 0.6, "−0.3 to 0 eV": 0.62, "0 to 0.3 eV": 0.61, "0 to 1.5 eV": 1.2}, "shares_at_the_fermi_level_percent": {"Ba 5d": 74, "O 2p": 2, "Pd 4d": 1, "the rest": 23}, "states_at_the_fermi_level_per_eV_per_atom_of_its_element": {"Ba 5d": 0.62, "Pd 4d": 0.05, "O 2p": 0.064}}, "ground_state": {"method": "r²SCAN+rVV10", "program": "our DFT code", "energy_above_hull_meV_per_atom": 21, "magnetic_order": "ferromagnetic", "kind_of_order_is_decided_in_this_method": false}, "notes_on_the_results": {"notes": ["Within 1.5 eV of the Fermi level the density of states, per eV and atom and averaged over about 0.1 eV, is highest (1.88) at +1.15 eV. Within 1.5 eV of the Fermi level it is lowest (0.21) at the lower end of that range.", "The remaining notes are on the crystal's structure and ground state.", "The magnetic order is undecided, since no order with opposed spins was tried."]}, "run_times": {"this_property": ["Our DFT code, r²SCAN+rVV10 single point with density of states, 2 runs (11 atoms, 5×5×5 k-mesh, 576-point k-mesh for the density of states, spin-polarised): 8.5 to 9.7 min each on 16 vCPUs (AMD EPYC).", "Our DFT code, r²SCAN+rVV10 single point with density of states, 2 runs (11 atoms, 392 k-points, 576-point k-mesh for the density of states, spin-polarised): 9.2 to 10 min each on 32 vCPUs (AMD EPYC).", "Our DFT code, r²SCAN+rVV10 single point with density of states, with its SCF unconverged, 2 runs (11 atoms, 392 k-points, 576-point k-mesh for the density of states, spin-polarised): 6.8 to 7.0 min each on 16 vCPUs (AMD EPYC).", "Together these used 19 vCPU-hours.", "Of these, the runs added for the analysis of the shells (methods run: r²SCAN+rVV10) used 9.0 vCPU-hours.", "Of these, the runs added for the analysis of the Fermi level (methods run: r²SCAN+rVV10) used 9.7 vCPU-hours.", "A calculation may also rest on runs that weren't added for it."]}}